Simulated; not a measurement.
{"material": "amorphous SiO₂/largely crystalline HfO₂ with an oxide layer of 50% Mo and 50% Y", "family": "dipole layers between amorphous silica and largely crystalline hafnia", "design": {"dopant": "Y", "codopant": "Mo", "share": 50}, "added_cations_1e14_per_cm2": {"Mo": 3.63, "Y": 3.63}, "method": "Learned potentials made this structure. NEP89 quenched the two films, and PET-MAD relaxed them, and then, with every mass set to 25 u, melted the middle of the stack at 5000 K, held it at 3200 K for 4.5 ps, cooled it to 1400 K in 9 ps and then to 100 K, and relaxed it. r²SCAN at 500 eV (PAW, Γ point, dipole correction) then relaxed it for up to 12 steps, towards 0.12 eV/Å. Atoms tagged 0 stayed where the potentials put them, and those tagged 2 moved as one body. The undoped stacks' and crystalline oxides' values were calculated beforehand in the DFT code, with the same PAW files. A threshold shift is the vacuum step of a blank, which is the same stack with a layer of HfO₂, less this stack's.", "check_against_measurements": "This method missed its check: for six elements, differences between mean shifts were 0.32 V off, where 0.25 was allowed and predicting no change gives 0.44. That supports a large change's direction, and not its size. The other quantities are unchecked. No measured shift was compared for Mo. Measured with Y alone, in other stacks: −0.14 V for 0.1 nm of its oxide, and −0.22 V for 0.7 nm (Zheng et al., IEEE Transactions on Electron Devices, 2022).", "limits": "There is no silicon channel, gate metal or fixed charge, and the layer was put at the interface by hand. The potentials have no explicit long-range electrostatics. PET-MAD's energies favour large dipoles more than r²SCAN's do, so it probably exaggerates differences between layers. The slab's free faces can set its gap. The melt's height is fixed by an assumed volume for each oxide, which the added thickness mostly repeats.", "note": "This is one small glass. Its step scatters from glass to glass by 0.6 to 1.2 V, depending on the layer, so only the mean of many is a prediction. A state's shares are as the DFT code divides it among the atoms, and another division would give other shares.", "zero_of_the_shifts": "The blank only adds HfO₂ to HfO₂, which should shift nothing, yet its vacuum step lies 0.26 ± 0.05 V from that of the stack with no layer, for an unknown cause. So the zero of these shifts is unsure by about that much, and those from the blank were mostly more negative than the measured ones. This layer's mean shift is negative from the blank and positive from the stack with no layer, so the calculation doesn't show which way it moves a threshold.", "threshold_shift_of_all_cells_V": {"mean": -0.226, "standard_error": 0.074, "cells": 128, "mean_from_the_stack_with_no_layer": 0.039}, "r2SCAN": {"vacuum_step_hafnia_less_silica_eV": -1.768, "slab_gap_eV": 1.923, "highest_filled_state_shares": {"O": 0.95, "Si": 0.0, "Hf": 0.05, "Y": 0.0, "Mo": 0.0}, "lowest_empty_state_shares": {"O": 0.36, "Si": 0.0, "Hf": 0.04, "Y": 0.01, "Mo": 0.6}, "threshold_shift_V": -0.09, "largest_force_left_eV_per_angstrom": 0.115, "dopants": {"Mo": {"effective_coordination_number": 4.37, "oxygen_bond_angstrom": 1.832, "share_of_its_oxygens_on_Si": 0.3, "share_of_its_oxygens_on_Hf": 0.25}, "Y": {"effective_coordination_number": 5.44, "oxygen_bond_angstrom": 2.262, "share_of_its_oxygens_on_Si": 0.35, "share_of_its_oxygens_on_Hf": 0.4}}, "Si_O_Si_bridges": 42, "oxygens_on_one_Si": 12, "O_O_bonds": 0}, "structure_from_the_learned_potentials": {"cell_angstrom": [10.5, 10.5, 30.0], "elements": "O O Si O Si O O O O O Si Si O O O O O O O Si O O Si O O O O O Si O O O O Si O Si O Si O O Si O O O Si O O O Si O Si Si Si Si Si O O O O O O O O O Si Si Si Si O Si O Si Hf O O O Hf Hf O O O O O O Hf Hf O O O O O O O O O O O O O O O Hf Hf O O Hf Hf O O Hf Hf O O O Hf O O Hf Hf Hf O Hf O O O O O Hf O O Hf Hf O Hf O O O O Hf Hf O O Hf Hf Y O O O O O O O Y O O O O O Mo O Mo Mo O Y O O O O Mo Y", "tags": "00010011011110000011101100110101000001010110010010111111110011111000000011221221212122212111122122222211211112222122112211212112221121111212111211111111111111111111111111", "positions_angstrom": [[3.497, 2.172, 6.244], [4.709, 10.22, 8.571], [0.591, 2.062, 8.606], [7.391, 2.549, 9.144], [2.102, 1.363, 6.255], [1.678, 7.81, 5.147], [0.714, 2.008, 10.214], [1.047, 1.237, 14.705], [9.574, 1.588, 8.263], [8.775, 0.964, 10.607], [6.042, 3.371, 9.131], [9.876, 4.982, 11.597], [4.38, 5.176, 12.641], [1.025, 2.388, 5.589], [9.637, 4.157, 6.338], [4.038, 8.484, 5.799], [7.383, 0.137, 8.214], [5.687, 0.768, 6.404], [4.847, 8.392, 10.4], [5.141, 5.143, 11.211], [10.318, 5.904, 10.292], [10.448, 8.305, 8.88], [4.448, 9.988, 10.216], [8.748, 5.876, 12.335], [1.365, 6.654, 7.527], [8.922, 6.267, 7.958], [8.331, 7.568, 10.334], [2.304, 7.651, 9.768], [2.509, 8.99, 5.905], [7.367, 7.94, 12.953], [2.26, 10.498, 5.379], [2.864, 9.952, 10.747], [4.19, 7.248, 8.175], [8.236, 1.189, 9.082], [9.948, 6.637, 5.612], [6.011, 10.142, 7.546], [7.526, 5.428, 5.918], [3.877, 7.273, 9.724], [5.747, 3.474, 6.319], [5.018, 7.385, 13.954], [4.978, 2.168, 6.859], [0.326, 4.568, 12.887], [9.278, 3.605, 10.969], [4.911, 2.234, 8.502], [9.001, 5.64, 6.466], [6.395, 6.123, 11.306], [5.216, 6.1, 6.279], [1.629, 1.094, 7.803], [9.852, 2.089, 11.114], [0.963, 3.523, 7.966], [3.799, 6.567, 13.222], [9.503, 6.993, 9.327], [2.598, 9.165, 12.167], [9.752, 0.476, 17.491], [7.71, 6.946, 11.714], [4.068, 5.761, 10.195], [9.293, 10.298, 14.263], [10.478, 9.935, 16.525], [6.573, 4.87, 8.372], [2.074, 9.091, 7.457], [7.097, 6.23, 15.076], [5.173, 0.434, 11.315], [10.21, 1.913, 12.659], [5.555, 3.704, 10.638], [6.612, 7.635, 14.377], [6.244, 4.941, 6.765], [4.938, 7.596, 6.807], [1.471, 7.997, 8.453], [6.199, 8.6, 7.079], [1.042, 6.544, 5.928], [1.518, 5.007, 5.644], [0.704, 3.779, 6.364], [6.446, 5.049, 16.56], [4.254, 0.313, 21.065], [6.339, 6.516, 23.038], [9.839, 3.994, 22.848], [6.379, 4.425, 20.522], [8.089, 5.401, 23.33], [8.084, 9.28, 24.784], [9.041, 2.61, 19.484], [6.339, 3.992, 22.846], [8.207, 4.841, 21.164], [2.838, 6.516, 23.04], [5.053, 6.39, 16.944], [4.588, 5.402, 23.33], [1.087, 0.154, 23.316], [8.092, 6.841, 24.85], [7.906, 4.564, 17.723], [9.838, 1.273, 23.03], [9.507, 3.146, 15.315], [8.486, 7.872, 20.943], [3.3, 2.711, 17.182], [5.34, 0.937, 17.982], [4.586, 9.281, 24.788], [4.588, 6.841, 24.853], [5.844, 3.085, 16.516], [6.336, 9.244, 22.835], [4.587, 4.027, 24.799], [9.839, 6.519, 23.028], [4.586, 1.586, 24.845], [9.839, 9.247, 22.833], [6.339, 7.991, 24.421], [9.631, 3.608, 17.559], [6.565, 9.657, 19.516], [2.838, 9.242, 22.834], [9.952, 9.164, 20.612], [10.01, 3.818, 20.788], [0.986, 5.294, 21.268], [4.059, 8.462, 17.93], [1.087, 5.402, 23.329], [9.839, 7.989, 24.415], [1.089, 4.028, 24.801], [1.088, 1.585, 24.847], [0.255, 4.469, 19.02], [2.838, 7.99, 24.421], [2.837, 1.268, 23.029], [6.487, 8.903, 15.368], [4.528, 9.851, 19.267], [9.838, 2.735, 24.428], [6.338, 2.734, 24.427], [0.244, 1.788, 17.448], [2.47, 1.13, 20.56], [8.087, 4.027, 24.803], [0.358, 7.854, 19.423], [2.836, 3.992, 22.845], [2.751, 5.753, 19.201], [9.526, 10.361, 18.99], [4.586, 0.152, 23.314], [1.083, 6.84, 24.85], [6.338, 1.269, 23.032], [7.701, 1.01, 19.517], [2.682, 4.35, 20.729], [8.088, 1.585, 24.849], [0.948, 6.341, 18.346], [6.358, 2.528, 19.801], [4.553, 5.101, 21.201], [1.01, 10.435, 21.192], [1.087, 9.28, 24.787], [4.536, 6.66, 18.906], [8.088, 0.155, 23.315], [8.275, 0.181, 21.204], [2.724, 0.305, 18.767], [6.612, 8.188, 20.931], [2.838, 2.734, 24.424], [0.821, 5.913, 14.982], [1.301, 2.746, 20.931], [1.112, 9.434, 12.77], [5.273, 4.501, 18.588], [2.069, 9.384, 15.351], [3.616, 2.8, 19.739], [10.356, 5.341, 16.814], [1.613, 3.76, 14.905], [2.24, 0.724, 16.522], [6.377, 1.228, 13.715], [2.977, 7.542, 12.202], [6.376, 6.432, 19.826], [10.252, 7.802, 14.568], [4.568, 8.129, 20.378], [0.339, 2.797, 14.196], [4.343, 0.648, 15.206], [0.269, 9.473, 14.51], [4.773, 2.733, 18.076], [3.766, 2.264, 12.998], [3.65, 7.943, 15.844], [1.893, 6.943, 16.767], [3.715, 9.744, 13.189], [2.853, 6.323, 14.471], [8.192, 1.022, 17.301], [4.686, 0.879, 13.247], [6.482, 0.553, 15.792]]}, "structure_after_r2SCAN": {"cell_angstrom": [10.5, 10.5, 30.0], "elements": "O O Si O Si O O O O O Si Si O O O O O O O Si O O Si O O O O O Si O O O O Si O Si O Si O O Si O O O Si O O O Si O Si Si Si Si Si O O O O O O O O O Si Si Si Si O Si O Si Hf O O O Hf Hf O O O O O O Hf Hf O O O O O O O O O O O O O O O Hf Hf O O Hf Hf O O Hf Hf O O O Hf O O Hf Hf Hf O Hf O O O O O Hf O O Hf Hf O Hf O O O O Hf Hf O O Hf Hf Y O O O O O O O Y O O O O O Mo O Mo Mo O Y O O O O Mo Y", "tags": "00010011011110000011101100110101000001010110010010111111110011111000000011221221212122212111122122222211211112222122112211212112221121111212111211111111111111111111111111", "positions_angstrom": [[3.497, 2.172, 6.244], [4.709, 10.22, 8.571], [0.591, 2.062, 8.606], [7.389, 2.548, 9.143], [2.102, 1.363, 6.255], [1.678, 7.81, 5.147], [0.721, 2.004, 10.215], [1.212, 1.398, 14.607], [9.574, 1.588, 8.263], [8.777, 0.988, 10.614], [6.044, 3.373, 9.125], [9.916, 5.012, 11.537], [4.446, 5.251, 12.64], [1.025, 2.388, 5.589], [9.637, 4.157, 6.338], [4.038, 8.484, 5.799], [7.383, 0.137, 8.214], [5.687, 0.768, 6.404], [4.869, 8.403, 10.401], [5.172, 5.176, 11.195], [10.363, 5.933, 10.248], [10.448, 8.305, 8.88], [4.492, 10.001, 10.202], [8.784, 5.894, 12.279], [1.365, 6.654, 7.527], [8.922, 6.267, 7.958], [8.342, 7.582, 10.266], [2.312, 7.688, 9.773], [2.509, 8.99, 5.905], [7.496, 8.041, 12.836], [2.26, 10.498, 5.379], [2.926, 10.014, 10.745], [4.19, 7.248, 8.175], [8.236, 1.189, 9.082], [9.948, 6.637, 5.612], [6.011, 10.142, 7.546], [7.526, 5.428, 5.918], [3.88, 7.299, 9.722], [5.747, 3.474, 6.319], [5.181, 7.515, 13.848], [4.978, 2.168, 6.859], [0.414, 4.642, 12.794], [9.304, 3.639, 10.919], [4.911, 2.234, 8.502], [9.001, 5.64, 6.466], [6.43, 6.151, 11.276], [5.216, 6.1, 6.279], [1.629, 1.094, 7.803], [9.855, 2.118, 11.108], [0.963, 3.523, 7.966], [3.933, 6.673, 13.203], [9.52, 6.997, 9.296], [2.675, 9.278, 12.186], [10.008, 0.708, 17.402], [7.756, 6.97, 11.65], [4.068, 5.794, 10.212], [9.378, 10.475, 14.4], [10.743, 10.12, 16.496], [6.573, 4.87, 8.372], [2.074, 9.091, 7.457], [7.284, 6.353, 14.96], [5.27, 0.455, 11.258], [10.205, 2.017, 12.666], [5.558, 3.728, 10.627], [6.776, 7.744, 14.272], [6.244, 4.941, 6.765], [4.938, 7.596, 6.807], [1.471, 7.997, 8.453], [6.199, 8.6, 7.079], [1.042, 6.544, 5.928], [1.518, 5.007, 5.644], [0.704, 3.779, 6.364], [6.657, 5.228, 16.487], [4.549, 0.527, 20.925], [6.625, 6.739, 22.887], [10.125, 4.216, 22.697], [6.678, 4.649, 20.352], [8.375, 5.624, 23.179], [8.37, 9.503, 24.633], [9.274, 2.811, 19.36], [6.625, 4.214, 22.695], [8.492, 5.058, 21.019], [3.124, 6.738, 22.889], [5.26, 6.577, 16.823], [4.874, 5.624, 23.179], [1.373, 0.376, 23.165], [8.378, 7.064, 24.699], [8.128, 4.775, 17.66], [10.124, 1.495, 22.879], [9.662, 3.314, 15.272], [8.758, 8.102, 20.857], [3.6, 2.817, 17.072], [5.699, 1.11, 17.898], [4.872, 9.504, 24.637], [4.874, 7.063, 24.702], [6.102, 3.263, 16.412], [6.622, 9.467, 22.684], [4.872, 4.25, 24.648], [10.124, 6.741, 22.877], [4.872, 1.808, 24.694], [10.125, 9.47, 22.682], [6.625, 8.213, 24.27], [9.851, 3.824, 17.454], [6.847, 9.821, 19.399], [3.124, 9.464, 22.683], [10.216, 9.403, 20.496], [10.289, 3.994, 20.65], [1.263, 5.495, 21.121], [4.32, 8.647, 17.82], [1.373, 5.624, 23.178], [10.125, 8.212, 24.264], [1.375, 4.25, 24.65], [1.374, 1.807, 24.696], [0.507, 4.666, 18.898], [3.124, 8.213, 24.27], [3.123, 1.491, 22.878], [6.69, 9.011, 15.26], [4.81, 10.023, 19.146], [10.124, 2.957, 24.277], [6.624, 2.957, 24.275], [0.505, 2.005, 17.344], [2.765, 1.337, 20.42], [8.373, 4.25, 24.652], [0.623, 8.096, 19.326], [3.122, 4.214, 22.694], [2.99, 5.956, 19.057], [9.772, 10.592, 18.889], [4.872, 0.375, 23.163], [1.369, 7.063, 24.699], [6.624, 1.491, 22.881], [7.922, 1.198, 19.369], [2.957, 4.563, 20.58], [8.374, 1.808, 24.698], [1.168, 6.565, 18.253], [6.608, 2.745, 19.654], [4.837, 5.329, 21.025], [1.297, 10.654, 21.046], [1.373, 9.503, 24.636], [4.782, 6.848, 18.792], [8.374, 0.378, 23.164], [8.533, 0.424, 21.068], [3.013, 0.502, 18.638], [6.885, 8.351, 20.809], [3.124, 2.957, 24.273], [1.01, 6.109, 14.906], [1.585, 2.947, 20.785], [1.185, 9.606, 12.75], [5.53, 4.69, 18.442], [2.217, 9.547, 15.26], [3.903, 3.005, 19.598], [10.549, 5.57, 16.723], [1.752, 3.936, 14.794], [2.476, 0.916, 16.392], [6.59, 1.3, 13.568], [3.017, 7.646, 12.249], [6.663, 6.64, 19.654], [10.392, 7.984, 14.535], [4.835, 8.32, 20.268], [0.468, 2.959, 14.119], [4.617, 0.71, 15.145], [0.398, 9.657, 14.508], [5.077, 2.878, 17.967], [3.984, 2.353, 12.941], [3.859, 8.159, 15.751], [2.074, 7.191, 16.681], [3.817, 9.86, 13.176], [3.07, 6.435, 14.508], [8.45, 1.221, 17.178], [4.879, 0.952, 13.167], [6.817, 0.642, 15.619]]}, "run_times": ["melt and quench of 2 cells with the learned potential PET-MAD, 64 runs (170 atoms): 2,051 to 5,493 s each on 4 vCPUs (AMD EPYC, Intel Xeon).", "r²SCAN relaxation, 128 runs (170 atoms): 131 to 1,350 s each on 16 vCPUs (AMD EPYC, Intel Xeon).", "HSE06 single point, 4 runs (170 atoms): 487 to 845 s each on 16 vCPUs (AMD EPYC, Intel Xeon)."]}